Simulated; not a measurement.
{"formula": "MgZrF6", "space_group": "Fm-3m", "property": "orbital make-up of the electronic states", "method": {"name": "r²SCAN, with Löwdin's projections of the states", "program": "our DFT code", "known_error": "In our tests on 61 crystals, our DFT code and VASP agreed within 0.05 eV on a centre and 1 point on a share nine times in ten, but another choice of orbitals often changes a share by 10 to 60% of itself, and typically moves a centre by 0.1 eV, or by 0.3 for an early metal's d and 0.7 for a metal's p."}, "notes": ["Our DFT code projects the states on free atoms' orbitals, made orthogonal by Löwdin's method, and our own script averages over energy, so counts and shares are approximate.", "A shell's centre is the mean energy of the middle 80% of its filled states, over all its element's atoms, and its marks are the means around their 10% and 90% points. Its count includes its share of the bonds, so a formally empty shell has one too.", "What a shell has below the lowest energy that is counted, as in the 2s bands of N, O and F, is left out, so its count can be short.", "Energies are from the valence-band top, and states are counted down to −12 eV. A shell may have gaps between its marks, so its centre is a mean and needn't be a level. Weight in a distant band can pull a mark far out, and the centre too.", "The shares of the highest filled and the lowest empty state are means over any states that are degenerate with them. Those within 0.3 eV can differ, since a flatter band nearby can outweigh that state.", "The rest of the states lies in shells that aren't named, such as most elements' outer s, or in no orbital, as between the atoms. Most metals' empty p shells aren't projected on, so their neighbours' counts and shares take in part of that weight.", "The remaining notes are on the crystal's structure and ground state.", "The gap of a halide in r²SCAN is typically 25 to 35% too narrow, by our tests."], "structure": {"cell": {"a": 7.981}, "sites": [["Mg", "4a", 0, 0, 0], ["Zr", "4b", 0.5, 0.5, 0.5], ["F", "24e", 0.2479, 0, 0]], "relaxed_in": "r²SCAN", "starting_structure": "a calculated one from the Materials Project"}, "values": {"filled_shells": {"Zr 4d": {"electrons_per_atom": 1.5, "centre_eV": -2.29, "lower_mark_eV": -3.4, "upper_mark_eV": -1.4}, "F 2p": {"electrons_per_atom": 5.6, "centre_eV": -1.29, "lower_mark_eV": -2.9, "upper_mark_eV": -0.3}}, "shares_within_0.3_eV_of_the_valence_band_top_percent": {"F 2p": 100}, "shares_within_0.3_eV_of_the_conduction_band_bottom_percent": {"Zr 4d": 81, "F 2p": 15, "the rest": 4}, "shares_of_the_highest_filled_state_percent": {"F 2p": 100}, "shares_of_the_lowest_empty_state_percent": {"Zr 4d": 81, "F 2p": 14, "the rest": 6}}, "ground_state": {"method": "r²SCAN", "program": "our DFT code", "energy_above_hull_meV_per_atom": 0, "magnetic_order": "none"}, "run_times": {"this_property": ["Our DFT code, r²SCAN single point with density of states (8 atoms, 6×6×6 k-mesh, 12×12×12 k-mesh for the density of states): 8 s on 4 vCPUs (AMD EPYC)."]}}